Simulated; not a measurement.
{"formula": "Nb2MoRu", "space_group": "P4/mmm", "property": "optical response and colour of a metal", "method": {"name": "r²SCAN", "program": "dft", "known_error": "In our tests on 21 metals, its reflectance near 633 nm missed the measured one by 4 percentage points in the median, but by 19 to 28 in copper, TiN and AuAl₂, and in an earlier test by 38 in VN."}, "notes": ["The spectrum is that of independent particles, without local fields or spin–orbit coupling. The free electrons' damping isn't calculated, but taken as 0.1 eV. The transitions between bands are smeared by 0.1 eV, and their lifetimes, which would smooth peaks and dips, are left out.", "A reflectance is a flat surface's at normal incidence, and the colour is that of its mirror reflection in daylight. They and ε are means over polarisations. The film is free-standing and has that mean ε, and the sunlight is AM1.5G. The sphere is far smaller than the wavelength, and a value for a range is a mean over photon energy.", "The lowest plasmon is taken as the first energy at which ε₁ rises through zero with an ε₂ under 2, or under 5 if that zero is sharp. The strongest peak of energy loss can lie far higher. Over 8 eV ε₁ often grazes zero, so the plasmon can be many eV wide, and another zero could have counted. Its energy hasn't been tested against measurement."], "values": {"unscreened_plasma_energy_of_free_electrons_eV": 4.41, "least_unscreened_plasma_energy_over_polarisations_eV": 4.24, "polarisation_of_plasmon_and_onset": "none, as they are those of the mean ε", "lowest_plasmon_eV": 10.67, "interband_onset_eV": null, "reflectance_percent": {"450 nm": 58, "550 nm": 64, "633 nm": 68, "650 nm": 69}, "permittivity_at_633_nm": {"ε1": -8.7, "ε2": 39}, "interband_ε2": {"0.5 eV": 73, "0.75 eV": 55, "1 eV": 42, "1.25 eV": 42, "1.5 eV": 63, "2 eV": 37, "3 eV": 22, "5 eV": 18}, "plasmonic_quality_−ε1/ε2_at_633_nm": 0.22, "colour_CIELAB": {"L*": 84, "a*": 0, "b*": 6, "C*": 6}, "sunlight_absorbed_by_an_opaque_piece_percent": 35, "daylight_through_a_10_nm_film_percent": 12, "width_of_hyperbolic_range_eV": 0.0, "absorption_of_a_small_sphere_in_water_um2_per_um3": {"400 to 700 nm": 9.4, "700 to 1350 nm": 2.3}, "mean_interband_ε2_from_800_to_2500_nm": 52}, "structure": {"cell": {"a": 3.192, "c": 6.371}, "sites": [["Nb", "2g", 0, 0, 0.2473], ["Mo", "1c", 0.5, 0.5, 0], ["Ru", "1d", 0.5, 0.5, 0.5]], "relaxed_in": "r²SCAN", "starting_structure": "a calculated one from the Open Quantum Materials Database"}, "ground_state": {"method": "r²SCAN", "program": "dft", "energy_above_hull_meV_per_atom": 14, "magnetic_order": "none"}, "notes_on_the_results": {"notes": ["The free electrons' plasma energy is 4.41 eV (4.5 across c and 4.2 along c). The mean ε₁ first rises through zero at 0.79 eV, but with an ε₂ of 57 that is too damped to count as a plasmon. The lowest zero that is sharp, or has little loss, is the plasmon at 10.67 eV.", "Up to 8 eV, the mean ε₂ of the transitions between bands has a local peak of 70 at 1.6 eV. It is already over 1 at 0.3 eV, the lowest energy that is looked at, so no onset is given. A clear window, in which it stays under 1 just above the plasmon, is looked for only where the plasmon lies under 5 eV.", "The absorption of a small sphere of it in water has no strong, clear peak between 0.5 and 5 eV, but rises to 28 μm² per μm³ by 5 eV. The sphere's plasmon needs ε₁ near −3.5 and a small ε₂.", "From 0.60 eV to 0.86 eV, ε₁ is negative for one polarisation and positive for another, and that is the widest of several such stretches. But to count as hyperbolic it has to be larger in size than ε₂ in both, and no such range is 0.05 eV wide. Within that stretch it comes nearest at 0.71 eV, where ε is −11 + 66i across c and 9.3 + 58i along c.", "The remaining notes are on the crystal's structure and ground state.", "The crystal lies 14 meV per atom above another structure of this formula, one from the Materials Project in space group Fm-3m."]}, "run_times": {"this_property": ["r²SCAN single point with independent-particle optics (4 atoms, 968 k-points, 484-point k-mesh for the optics, 70 bands, k·p interpolation between the k-points): 1.8 min on 4 vCPUs (Intel Xeon)."]}}